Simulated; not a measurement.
{"formula": "FeCr2O4", "space_group": "Cmcm", "property": "Bader charges", "method": {"name": "r²SCAN+U (U = 2.5 eV on Fe and 1 eV on Cr), with Bader's analysis of the density", "program": "our DFT code", "known_error": "In our tests on over 100 crystals, our DFT code's and VASP's mean charges of an element differed by 0.01 e in the median, and by about 0.3 e at most, in perchlorates, where our DFT code's match a calculation with all the electrons."}, "notes": ["Sites are numbered by element in the order of the structure's list, and are given only where an element's atoms differ by 0.05 e or more.", "A Bader charge is not an oxidation state: in a salt it's usually smaller, and in an alloy it also counts how the atoms share the space.", "Our own script averages the atoms' charges, and gives any maximum of the density on a bond between two like atoms of a non-metal or metalloid to those atoms.", "The remaining notes are on the crystal's structure and ground state.", "A real form can lie above another if it is made at high pressure or temperature. DFT can also misrank two forms, as r²SCAN puts rutile above anatase, and hcp Co above bcc.", "In our tests on oxides, the gap in r²SCAN with a U missed measured ones by 0.5 eV on average, and was about as often too wide as too narrow.", "r²SCAN+U can choose the wrong magnetic order, or give one to a crystal that really has none."], "structure": {"cell": {"a": 2.906, "b": 9.5, "c": 9.72}, "sites": [["Fe", "4c", 0, 0.1163, 0.25], ["Cr", "8f", 0, 0.3684, 0.0714], ["O", "4a", 0, 0, 0], ["O", "4c", 0, 0.4619, 0.25], ["O", "8f", 0, 0.2682, 0.6113]], "relaxed_in": "r²SCAN+U (U = 2.5 eV on Fe and 1 eV on Cr)", "starting_structure": "a calculated one from the Materials Project"}, "values": {"mean_charges_e": {"Fe": 1.5, "Cr": 1.84, "O": -1.3}, "charges_of_unlike_sites_e": {"O1": -1.33, "O2": -1.28, "O3": -1.28}, "mean_basin_volumes_Å3": {"Fe": 9.1, "Cr": 7.5, "O": 10.7}}, "ground_state": {"method": "r²SCAN+U", "program": "our DFT code", "energy_above_hull_meV_per_atom": 117, "magnetic_order": "antiferromagnetic"}, "notes_on_the_results": {"notes": ["The remaining notes are on the crystal's structure and ground state.", "The crystal lies 117 meV per atom above another structure of this formula, in space group I4_1/amd."]}, "run_times": {"this_property": ["Our DFT code, r²SCAN+U single point with Bader charges (28 atoms, 144 k-points, spin-polarised): 36 s on 16 vCPUs (AMD EPYC)."]}}